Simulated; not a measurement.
{"formula": "K2CoTiS4", "space_group": "Fddd", "property": "magnetic ground state among collinear orders", "method": {"name": "r²SCAN+rVV10", "program": "dft", "known_error": "On insulators without a U in our tests, it told rightly whether a magnet has a net moment or is an antiferromagnet in 124 of 135, missed measured ordered moments by 0.4 μB on average, and gave an order to 9 of 22 that really have none. Its competing phases and elements may have used any of our builds. Put on one zero, their energies agreed within 0.13 meV per atom in nine of ten, but about one magnetic run in fifty ended in another state."}, "notes": ["The moments are spins alone, and a site's is that within a sphere whose radius is about 0.4 of its atom's shortest bond.", "Without a U, the gap in r²SCAN+rVV10 of a compound with moments on an open d shell can be several times too narrow."], "caution": "Some of these results are doubtful; see the notes after them.", "values": {"magnetic_order": "antiferromagnetic", "kind_of_order_is_decided_in_this_method": true, "net_moment_μB_per_formula_unit": 0.0, "site_moments_μB": {"Co": [2.31, -2.31], "Ti": [0.05, -0.05], "S": [0.09, -0.09]}, "list_of_orders": [{"order": "the ground state's order (spins opposed in none of the Co–Co pairs at 5.56 Å, half at 6.69 Å and all at 6.98 Å)", "energy_meV_per_magnetic_atom": -0.9}, {"order": "parallel spins", "energy_meV_per_magnetic_atom": 0}, {"order": "spins opposed in none of the Co–Co pairs at 5.56 Å, half at 6.69 Å and none at 6.98 Å", "energy_meV_per_magnetic_atom": 0.2}, {"order": "spins opposed in none of the Co–Co pairs at 5.56 Å, all at 6.69 Å and none at 6.98 Å", "energy_meV_per_magnetic_atom": 0.4}, {"order": "spins opposed in all of the Co–Co pairs at 5.56 Å, 1/4 at 6.69 Å and half at 6.98 Å", "energy_meV_per_magnetic_atom": 0.8}]}, "structure": {"origin_choice": 2, "cell": {"a": 5.558, "b": 12.815, "c": 22.848}, "sites": [["K", "16g", 0.125, 0.125, 0.4469], ["Co", "8a", 0.125, 0.125, 0.125], ["Ti", "8b", 0.125, 0.125, 0.625], ["S", "32h", 0.1278, 0.2746, 0.3206]], "relaxed_in": "r²SCAN+rVV10", "starting_structure": "a calculated one from the Alexandria database"}, "ground_state": {"method": "r²SCAN+rVV10", "program": "dft", "energy_above_hull_meV_per_atom": 13}, "notes_on_the_results": {"notes": ["By their coarse meshes of k-points, the list's energies can be several meV off.", "Spins are parallel out to 5.56 Å, and opposed in half of the Co–Co pairs at 6.69 Å and in all at 6.98 Å. The spins form alternating (101) layers, 2.7 Å apart.", "This is the lowest state found from seven collinear starts. The list's distances and energies, per Co, are from rougher runs with fewer k-points, on the structure relaxed from parallel spins. With the full k-points, and relaxed only where that promised a gain, this state lies 0.8 meV per Co below parallel spins. Relaxing this order promised next to no gain, so its structure is the one to which the parallel start relaxed. The list leaves out further states, from +1.2 up."]}}